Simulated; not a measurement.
{"material": "amorphous Si₈₉B₁₁ oxynitride with 62% N", "nominal_atomic_percent": {"B": 4.43, "N": 37.05, "O": 22.71, "Si": 35.82}, "how_its_cells_were_made": "The learned potential PET-MAD-S 1.6 cooled 6 melts of about 98 atoms (starting temperature 4000 to 4300 K) at 110 to 120 K/ps, with its pressure corrected to DFT's, to 45% of their starting temperature, and then to 300 K in a few ps. VASP, in r²SCAN+rVV10 without spin, then relaxed each glass's atoms and volume at 0 K. Springs kept the hot anions from pairing. So fast a quench leaves more disorder than a real glass has, and the composition may really crystallise or unmix.", "cell": "Number 4 of 6. One cell's values scatter about the glass's.", "atoms_in_the_cell": {"B": 4, "N": 36, "O": 22, "Si": 35}, "structure": {"method": "A learned potential's quench, last relaxed in r²SCAN+rVV10 by our DFT code.", "cubic_cell_side_angstrom": 10.387, "positions_angstrom": {"B": [[0.97, 9.64, 5.18], [6.0, 6.95, 1.24], [3.3, 8.68, 5.97], [1.47, 5.31, 7.76]], "N": [[2.42, 8.05, 2.04], [0.31, 1.99, 1.17], [9.44, 2.57, 5.87], [2.46, 0.34, 2.32], [0.18, 10.27, 6.29], [8.16, 6.18, 3.63], [6.24, 2.57, 6.38], [1.32, 2.67, 3.77], [1.46, 5.35, 0.73], [9.14, 4.6, 0.53], [6.73, 1.16, 3.0], [0.22, 4.7, 4.52], [2.96, 5.41, 7.92], [1.25, 9.1, 8.75], [6.53, 3.94, 4.01], [6.63, 8.81, 8.55], [2.39, 9.24, 5.03], [8.99, 10.19, 1.61], [3.58, 2.91, 6.99], [6.57, 3.8, 9.96], [0.66, 6.48, 7.74], [9.75, 7.24, 5.15], [8.51, 3.3, 8.49], [3.01, 7.4, 9.82], [6.36, 1.1, 8.77], [4.01, 4.84, 0.13], [9.16, 8.05, 7.66], [4.11, 9.59, 9.91], [0.9, 3.97, 7.54], [5.37, 5.25, 6.3], [9.99, 7.34, 10.32], [7.85, 0.11, 6.61], [7.03, 7.74, 5.96], [8.22, 1.87, 0.49], [0.46, 9.41, 3.81], [6.19, 5.57, 1.66]], "O": [[4.17, 7.68, 5.6], [9.09, 3.27, 2.93], [6.92, 7.52, 0.43], [4.89, 7.67, 1.55], [6.42, 10.18, 0.65], [5.71, 6.55, 4.01], [5.02, 0.49, 6.45], [2.3, 3.07, 9.55], [1.7, 1.25, 7.89], [3.39, 8.98, 7.31], [5.32, 6.48, 8.88], [2.5, 5.42, 3.12], [2.71, 3.02, 1.67], [8.94, 5.16, 6.68], [0.15, 6.48, 2.45], [5.25, 3.1, 1.87], [9.86, 0.51, 9.16], [7.8, 6.06, 8.89], [2.86, 4.71, 5.33], [8.12, 8.96, 3.76], [4.5, 2.23, 4.35], [9.2, 0.89, 4.16]], "Si": [[9.35, 9.9, 3.24], [9.82, 6.03, 3.92], [10.23, 5.92, 0.65], [7.32, 2.36, 9.42], [5.48, 4.28, 0.8], [2.13, 2.79, 7.98], [7.71, 8.83, 7.21], [1.86, 4.31, 4.14], [2.07, 9.38, 3.19], [6.48, 1.02, 7.05], [0.11, 7.77, 8.83], [5.55, 6.89, 5.57], [8.13, 7.61, 4.62], [0.62, 0.07, 7.99], [3.81, 6.03, 9.29], [9.69, 6.67, 6.74], [1.85, 6.43, 2.06], [2.55, 4.03, 0.44], [9.58, 3.7, 7.18], [8.02, 4.62, 9.56], [6.67, 5.47, 3.25], [3.63, 8.35, 0.78], [10.07, 3.05, 4.26], [3.75, 4.62, 6.65], [2.94, 8.82, 8.82], [4.57, 1.98, 5.95], [5.79, 10.02, 9.57], [6.71, 7.23, 9.24], [9.21, 0.84, 5.79], [7.39, 0.62, 1.62], [5.79, 2.45, 3.26], [1.77, 1.83, 2.27], [9.34, 3.07, 1.34], [9.7, 0.8, 0.39], [6.36, 4.03, 5.66]]}}, "density": {"method": "The volume that VASP's r²SCAN+rVV10 gave after the learned potential's quench.", "known_error": "It was 4% from the measured density (root mean square) in 45 oxide glasses and dense films.", "g_per_cm3": 2.79}, "thermal_conductivity": {"method": "Calculated by the harmonic theory of Allen and Feldman, in r²SCAN+rVV10 without spin, by our plane-wave PAW DFT code. That relaxed the cell's atoms again at its volume, to 0.003 eV/Å, and found its force constants by perturbation theory, at 500 eV and Γ. They were interpolated to 4×4×4 wavevectors, with the long-ranged forces of the Born charges. A mode's diffusivity sums its couplings to the others by the heat flux, and we gave that sum's delta function a Gaussian's standard deviation of 1.9 meV, which is four spacings of the lower half of the modes. The modes have Bose–Einstein statistics, and the structure is frozen at every temperature. Anharmonicity, the long free paths of sound waves, any electrons' heat and a film's interfaces are left out.", "known_error": "It usually reads low, and it failed its check on films. For about 55 bulk oxide glasses at room temperature, it gave a median 0.8 of the measured value, and 0.65 to 1.1 for eight in ten. About a quarter of those were measured as diffusivities, which we multiplied by our own heat capacities. For 19 oxide and nitride films the median was 0.8 too, but that range was 0.5 to 1.6, and it predicted the changes between one laboratory's films no better than assuming none. In–Zn and In–Ga–Zn oxides read 0.45 to 0.75, and no oxide of Hf or Zr could be checked. Other temperatures are nearly unchecked, and the cold values can be much lower still, as Si₃N₄'s was at 100 K.", "cautions": ["Some of these results are doubtful; see the notes after them."], "at_300_k_w_per_m_k": 1.13, "along_x_y_and_z_at_300_k_w_per_m_k": [1.04, 1.13, 1.23], "by_temperature_w_per_m_k": {"100 K": 0.436, "150 K": 0.687, "200 K": 0.878, "250 K": 1.02, "300 K": 1.13, "400 K": 1.28, "500 K": 1.37, "600 K": 1.43}, "notes_on_the_results": {"cautions": ["In this cell, halving or doubling the Gaussian changes the value at 100 K by 10%."]}}, "dielectric_response": {"method": "Perturbation theory in r²SCAN+rVV10 by our DFT code, on a shifted 2×2×2 mesh, with the ions' part from the harmonic modes at Γ. One soft mode can dominate that part in a cell.", "known_error": "These weren't themselves checked against measurements. In 356 oxide cells both constants were a median 2% above those of a method in VASP, whose static constant erred by about 25% against measured oxides. That one was 1.6 to 1.8 times too high for five of nine films with much La or Zr, and only 0.4 to 0.6 of the four highest measured constants, those of Nb₂O₅, SrTa₂O₆, LaLuO₃ and a bismuth borate.", "electronic_dielectric_constant": 3.37, "static_dielectric_constant": 6.55, "mean_born_charges_e": {"B": 2.26, "N": -2.23, "O": -1.91, "Si": 3.24}}, "run_times": ["r²SCAN+rVV10 relaxation, perturbation theory with a field and Allen–Feldman sums in our DFT code (97 atoms): 305 s on 16 vCPUs (AMD EPYC)."]}